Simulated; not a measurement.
{"formula": "C14H13N5O5S", "space_group": "P-1", "property": "Bader charges", "method": {"name": "r²SCAN+rVV10, with Bader's analysis of the density", "program": "our DFT code", "known_error": "In our tests on over 100 crystals, our DFT code's and VASP's mean charges of an element differed by 0.01 e in the median, and by about 0.3 e at most, in perchlorates, where our DFT code's match a calculation with all the electrons."}, "notes": ["Sites are numbered by element in the order of the structure's list, and are given only where an element's atoms differ by 0.05 e or more.", "A Bader charge is not an oxidation state: in a salt it's usually smaller, and in an alloy it also counts how the atoms share the space.", "Our own script averages the atoms' charges, and gives any maximum of the density on a bond between two like atoms of a non-metal or metalloid to those atoms.", "The remaining notes are on the crystal's structure and ground state.", "In a crystal of molecules, the gap in r²SCAN+rVV10 was typically 35 to 45% narrower than by G₀W₀ in our tests."], "structure": {"cell": {"a": 8.706, "b": 8.635, "c": 11.342, "alpha": 76.56, "beta": 71.03, "gamma": 63.38}, "sites": [["C", "2i", 0.0148, 0.0267, 0.2386], ["C", "2i", 0.0315, 0.277, 0.4757], ["C", "2i", 0.0366, 0.6666, 0.0924], ["C", "2i", 0.043, 0.0754, 0.6597], ["C", "2i", 0.0593, 0.819, 0.4233], ["C", "2i", 0.1829, 0.0214, 0.2228], ["C", "2i", 0.2263, 0.8137, 0.407], ["C", "2i", 0.2651, 0.5808, 0.1684], ["C", "2i", 0.2802, 0.6885, 0.0583], ["C", "2i", 0.2865, 0.9176, 0.3063], ["C", "2i", 0.3196, 0.51, 0.755], ["C", "2i", 0.3917, 0.5117, 0.2398], ["C", "2i", 0.433, 0.8548, 0.8984], ["C", "2i", 0.4466, 0.3298, 0.9266], ["H", "2i", 0.0635, 0.8935, 0.8279], ["H", "2i", 0.0513, 0.5012, 0.2644], ["H", "2i", 0.0895, 0.3191, 0.9161], ["H", "2i", 0.1926, 0.5556, 0.8242], ["H", "2i", 0.2325, 0.1005, 0.1441], ["H", "2i", 0.2793, 0.2928, 0.4316], ["H", "2i", 0.3065, 0.7313, 0.4714], ["H", "2i", 0.3317, 0.8719, 0.8549], ["H", "2i", 0.3281, 0.4087, 0.708], ["H", "2i", 0.3337, 0.6172, 0.6867], ["H", "2i", 0.4161, 0.9164, 0.2933], ["H", "2i", 0.4093, 0.9805, 0.9221], ["H", "2i", 0.4363, 0.1986, 0.1659], ["O", "2i", 0.0339, 0.6143, 0.6047], ["O", "2i", 0.2868, 0.1613, 0.6911], ["O", "2i", 0.3203, 0.2874, 0.9656], ["O", "2i", 0.3851, 0.9159, 0.571], ["O", "2i", 0.3834, 0.4226, 0.3421], ["N", "2i", 0.1057, 0.5697, 0.1887], ["N", "2i", 0.1392, 0.7418, 0.0104], ["N", "2i", 0.2007, 0.2267, 0.4852], ["N", "2i", 0.4221, 0.7333, 0.0107], ["N", "2i", 0.4624, 0.4434, 0.8183], ["S", "2i", 0.2534, 0.0829, 0.6084]], "relaxed_in": "r²SCAN+rVV10", "starting_structure": "a measured one from the Crystallography Open Database"}, "values": {"mean_charges_e": {"C": 0.55, "H": 0.17, "O": -1.28, "N": -1.33, "S": 3.14}, "charges_of_unlike_sites_e": {"C1": 0.0, "C2": 1.52, "C3": 1.08, "C4": -0.24, "C5": -0.01, "C6": -0.04, "C7": 0.01, "C8": 0.44, "C9": 0.99, "C10": -0.03, "C11": 0.3, "C12": 1.42, "C13": 0.33, "C14": 1.92, "H1": 0.14, "H2": 0.55, "H3": 0.19, "H4": 0.06, "H5": 0.1, "H6": 0.57, "H7": 0.11, "H8": 0.08, "H9": 0.08, "H10": 0.09, "H11": 0.1, "H12": 0.08, "H13": 0.06, "O1": -1.23, "O2": -1.36, "O3": -1.25, "O4": -1.35, "O5": -1.24, "N1": -1.36, "N2": -1.24, "N3": -1.46, "N4": -1.34, "N5": -1.24}, "mean_basin_volumes_Å3": {"C": 8.5, "H": 5.5, "O": 17.8, "N": 13.4, "S": 5.7}}, "ground_state": {"method": "r²SCAN+rVV10", "program": "our DFT code", "energy_above_hull_meV_per_atom": 210, "magnetic_order": "none"}, "run_times": {"this_property": ["Our DFT code, r²SCAN+rVV10 single point with Bader charges (76 atoms, 60 k-points): 29 s on 16 vCPUs (AMD EPYC)."]}}